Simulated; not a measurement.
{"material": "amorphous SiO₂/largely crystalline HfO₂ with an oxide layer of 75% Ac and 25% Ce", "family": "dipole layers between amorphous silica and largely crystalline hafnia", "design": {"dopant": "Ac", "codopant": "Ce", "share": 25}, "added_cations_1e14_per_cm2": {"Ac": 5.44, "Ce": 1.81}, "method": "Learned potentials made this structure. NEP89 quenched the two films, and PET-MAD relaxed them, and then, with every mass set to 25 u, melted the middle of the stack at 5000 K, held it at 3200 K for 4.5 ps, cooled it to 1400 K in 9 ps and then to 100 K, and relaxed it. r²SCAN at 500 eV (PAW, Γ point, dipole correction) then relaxed it for up to 12 steps, towards 0.12 eV/Å. Atoms tagged 0 stayed where the potentials put them, and those tagged 2 moved as one body. The undoped stacks' and crystalline oxides' values were calculated beforehand in the DFT code, with the same PAW files. A threshold shift is the vacuum step of a blank, which is the same stack with a layer of HfO₂, less this stack's.", "check_against_measurements": "This method missed its check: for six elements, differences between mean shifts were 0.32 V off, where 0.25 was allowed and predicting no change gives 0.44. That supports a large change's direction, and not its size. The other quantities are unchecked. No measured shift was compared for Ac. No measured shift was compared for Ce.", "limits": "There is no silicon channel, gate metal or fixed charge, and the layer was put at the interface by hand. The potentials have no explicit long-range electrostatics. PET-MAD's energies favour large dipoles more than r²SCAN's do, so it probably exaggerates differences between layers. The slab's free faces can set its gap. The melt's height is fixed by an assumed volume for each oxide, which the added thickness mostly repeats.", "note": "This is one small glass. Its step scatters from glass to glass by 0.6 to 1.2 V, depending on the layer, so only the mean of many is a prediction. A state's shares are as the DFT code divides it among the atoms, and another division would give other shares.", "zero_of_the_shifts": "The blank only adds HfO₂ to HfO₂, which should shift nothing, yet its vacuum step lies 0.26 ± 0.05 V from that of the stack with no layer, for an unknown cause. So the zero of these shifts is unsure by about that much, and those from the blank were mostly more negative than the measured ones.", "threshold_shift_of_all_cells_V": {"mean": -0.518, "standard_error": 0.067, "cells": 126, "mean_from_the_stack_with_no_layer": -0.249}, "r2SCAN": {"vacuum_step_hafnia_less_silica_eV": -0.432, "slab_gap_eV": 1.203, "highest_filled_state_shares": {"O": 0.95, "Si": 0.0, "Hf": 0.05, "Ce": 0.0, "Ac": 0.0}, "lowest_empty_state_shares": {"O": 0.04, "Si": 0.0, "Hf": 0.0, "Ce": 0.95, "Ac": 0.0}, "threshold_shift_V": -1.228, "largest_force_left_eV_per_angstrom": 0.1, "dopants": {"Ac": {"effective_coordination_number": 6.02, "oxygen_bond_angstrom": 2.539, "share_of_its_oxygens_on_Si": 0.61, "share_of_its_oxygens_on_Hf": 0.39}, "Ce": {"effective_coordination_number": 5.01, "oxygen_bond_angstrom": 2.261, "share_of_its_oxygens_on_Si": 0.55, "share_of_its_oxygens_on_Hf": 0.45}}, "Si_O_Si_bridges": 38, "oxygens_on_one_Si": 20, "O_O_bonds": 0}, "structure_from_the_learned_potentials": {"cell_angstrom": [10.5, 10.5, 30.0], "elements": "O O O O O O Si O O O O Si O Si O O O O O O Si Si O O O Si O O Si Si O O Si O O O Si Si O O O Si O Si O Si O O O O O Si Si Si O O Si Si O Si O Si O Si O O O Si O O O Si O Hf Hf O O Hf O Hf Hf O O Hf O O Hf O O O O O Hf Hf Hf O O O O O O Hf O Hf O O O Hf O Hf O Hf Hf Hf O O Hf O O O O O O Hf O O O O O O O O Hf O O O Hf Hf O O Hf Hf O O Ce Ce Ac Ac O O O O Ac O O Ac O O O O Ac O O O Ac", "tags": "011100101001001010101011100101000010110010110100011001110010010011011101122211221122222221111111222122221222111221111121211112221121122121222111111111111111111111111", "positions_angstrom": [[5.513, 0.102, 5.76], [9.634, 0.786, 10.119], [1.671, 7.503, 11.413], [6.299, 6.902, 10.463], [1.048, 9.253, 6.524], [4.401, 6.578, 8.648], [4.281, 3.62, 9.884], [0.268, 1.223, 5.719], [5.807, 4.536, 16.318], [9.171, 1.807, 7.705], [7.974, 6.078, 5.591], [5.657, 5.357, 17.708], [6.774, 4.021, 6.569], [9.333, 6.546, 8.333], [8.139, 0.461, 12.285], [2.059, 8.61, 8.837], [6.563, 8.97, 12.619], [5.366, 3.629, 8.651], [9.356, 6.354, 9.924], [2.837, 3.448, 9.211], [5.193, 7.63, 9.604], [8.251, 4.642, 6.37], [4.469, 4.866, 10.855], [6.444, 3.524, 12.324], [3.966, 1.601, 15.626], [6.03, 10.327, 8.774], [4.247, 4.987, 6.606], [6.405, 0.032, 10.338], [10.263, 1.562, 8.858], [2.372, 8.628, 10.469], [8.074, 7.434, 7.778], [4.642, 2.486, 6.352], [9.298, 1.867, 6.085], [9.106, 3.44, 5.648], [0.072, 0.791, 12.573], [2.879, 0.58, 6.259], [6.626, 10.427, 11.949], [9.72, 2.378, 17.773], [4.71, 0.629, 8.234], [7.489, 8.835, 5.664], [4.159, 3.129, 13.367], [4.408, 0.924, 6.644], [2.006, 8.556, 17.191], [1.666, 0.839, 12.137], [7.22, 0.104, 7.721], [5.226, 2.487, 12.289], [5.75, 8.758, 8.537], [9.016, 5.047, 7.759], [2.831, 7.26, 6.703], [1.821, 2.116, 11.189], [2.124, 10.056, 11.239], [1.318, 0.357, 6.64], [1.547, 7.996, 7.43], [1.535, 3.41, 10.259], [9.399, 8.964, 16.983], [1.367, 4.689, 11.234], [7.268, 7.373, 6.344], [4.265, 6.544, 7.026], [5.625, 0.962, 12.703], [5.257, 3.793, 7.038], [1.049, 0.831, 8.176], [3.193, 2.319, 14.416], [5.643, 7.14, 6.384], [7.098, 10.354, 6.109], [4.656, 2.316, 10.783], [3.994, 8.248, 10.601], [0.276, 7.023, 7.712], [9.337, 1.384, 11.619], [4.576, 7.804, 13.827], [0.242, 3.052, 9.346], [8.124, 0.929, 5.447], [6.13, 8.147, 13.998], [1.467, 4.753, 17.909], [0.587, 1.755, 24.122], [0.588, 7.01, 24.12], [5.84, 2.908, 24.544], [3.649, 2.022, 18.456], [0.527, 0.932, 20.515], [9.342, 8.159, 24.545], [9.339, 9.594, 23.017], [2.43, 3.424, 19.131], [0.575, 2.342, 18.806], [2.333, 8.157, 24.547], [7.587, 7.011, 24.126], [7.587, 0.505, 22.536], [4.087, 0.505, 22.534], [2.338, 4.344, 23.024], [5.838, 8.159, 24.553], [9.338, 5.717, 24.494], [9.945, 4.563, 14.358], [2.339, 1.923, 20.619], [5.921, 1.629, 19.883], [9.398, 8.775, 19.018], [5.611, 8.543, 19.236], [2.162, 8.602, 19.211], [2.6, 4.623, 20.728], [7.591, 3.232, 22.729], [4.088, 5.756, 22.539], [0.591, 5.748, 22.541], [6.793, 9.063, 15.228], [0.589, 3.222, 22.732], [4.087, 7.007, 24.125], [5.835, 0.467, 24.491], [2.337, 9.592, 23.015], [3.708, 7.461, 19.674], [0.588, 8.472, 22.722], [2.34, 5.715, 24.495], [5.839, 4.348, 23.02], [0.847, 9.831, 15.084], [7.687, 0.746, 20.346], [8.534, 6.897, 18.896], [5.837, 9.596, 23.021], [9.342, 4.346, 23.023], [7.488, 5.552, 20.335], [9.557, 3.96, 17.37], [9.371, 4.839, 20.4], [4.094, 0.755, 20.318], [9.3, 9.746, 20.806], [2.336, 2.904, 24.552], [9.283, 1.816, 20.804], [4.088, 3.23, 22.734], [6.083, 7.024, 20.433], [8.372, 1.659, 18.363], [4.28, 5.737, 20.496], [5.838, 4.499, 20.956], [9.337, 0.465, 24.489], [4.089, 8.479, 22.736], [0.587, 0.498, 22.537], [10.215, 6.369, 16.736], [2.105, 3.361, 15.047], [7.587, 5.758, 22.541], [7.411, 9.536, 18.924], [0.683, 7.972, 15.692], [9.338, 2.907, 24.549], [5.836, 5.717, 24.493], [0.596, 10.11, 18.915], [7.588, 1.761, 24.118], [10.223, 5.582, 18.722], [7.587, 8.479, 22.734], [2.336, 0.462, 24.488], [4.087, 1.757, 24.12], [0.767, 4.737, 15.753], [2.346, 9.833, 20.851], [5.664, 9.778, 20.878], [7.982, 7.379, 16.204], [10.352, 6.013, 12.335], [2.018, 0.519, 16.783], [8.981, 0.14, 14.913], [2.492, 1.127, 13.506], [9.44, 7.865, 14.606], [4.031, 9.877, 18.759], [7.47, 1.999, 15.406], [5.996, 2.193, 17.3], [0.531, 7.398, 19.378], [6.899, 4.723, 18.58], [3.498, 6.22, 12.538], [10.288, 1.588, 16.466], [6.865, 6.703, 14.377], [5.847, 6.998, 17.626], [4.296, 4.888, 18.563], [7.59, 4.126, 14.324], [8.438, 5.603, 12.37], [9.042, 2.924, 11.71], [1.533, 6.352, 14.688], [7.423, 4.825, 10.394]]}, "structure_after_r2SCAN": {"cell_angstrom": [10.5, 10.5, 30.0], "elements": "O O O O O O Si O O O O Si O Si O O O O O O Si Si O O O Si O O Si Si O O Si O O O Si Si O O O Si O Si O Si O O O O O Si Si Si O O Si Si O Si O Si O Si O O O Si O O O Si O Hf Hf O O Hf O Hf Hf O O Hf O O Hf O O O O O Hf Hf Hf O O O O O O Hf O Hf O O O Hf O Hf O Hf Hf Hf O O Hf O O O O O O Hf O O O O O O O O Hf O O O Hf Hf O O Hf Hf O O Ce Ce Ac Ac O O O O Ac O O Ac O O O O Ac O O O Ac", "tags": "011100101001001010101011100101000010110010110100011001110010010011011101122211221122222221111111222122221222111221111121211112221121122121222111111111111111111111111", "positions_angstrom": [[5.513, 0.102, 5.76], [9.668, 0.705, 10.071], [1.69, 7.481, 11.397], [6.271, 6.928, 10.484], [1.048, 9.253, 6.524], [4.401, 6.578, 8.648], [4.285, 3.528, 9.872], [0.268, 1.223, 5.719], [6.207, 4.152, 15.799], [9.171, 1.807, 7.705], [7.974, 6.078, 5.591], [6.073, 4.915, 17.208], [6.774, 4.021, 6.569], [9.333, 6.546, 8.333], [8.246, 0.31, 12.218], [2.059, 8.61, 8.837], [6.701, 8.85, 12.575], [5.366, 3.629, 8.651], [9.382, 6.389, 9.915], [2.837, 3.448, 9.211], [5.187, 7.641, 9.598], [8.251, 4.642, 6.37], [4.601, 4.731, 10.856], [6.63, 3.196, 11.928], [4.458, 1.306, 15.273], [6.03, 10.327, 8.774], [4.247, 4.987, 6.606], [6.494, -0.011, 10.305], [10.263, 1.562, 8.858], [2.392, 8.586, 10.45], [8.074, 7.434, 7.778], [4.642, 2.486, 6.352], [9.298, 1.867, 6.085], [9.106, 3.44, 5.648], [0.2, 0.599, 12.508], [2.879, 0.58, 6.259], [6.728, 10.302, 11.904], [10.182, 1.905, 17.329], [4.71, 0.629, 8.234], [7.489, 8.835, 5.664], [4.36, 3.028, 13.177], [4.408, 0.924, 6.644], [2.437, 8.064, 16.732], [1.782, 0.766, 12.075], [7.22, 0.104, 7.721], [5.33, 2.302, 12.068], [5.75, 8.758, 8.537], [9.016, 5.047, 7.759], [2.831, 7.26, 6.703], [1.831, 2.118, 11.222], [2.203, 10.052, 11.11], [1.318, 0.357, 6.64], [1.547, 7.996, 7.43], [1.549, 3.388, 10.261], [9.815, 8.424, 16.517], [1.432, 4.696, 11.185], [7.268, 7.373, 6.344], [4.265, 6.544, 7.026], [5.674, 0.805, 12.606], [5.257, 3.793, 7.038], [1.049, 0.831, 8.176], [3.55, 2.11, 14.239], [5.643, 7.14, 6.384], [7.098, 10.354, 6.109], [4.582, 2.132, 10.649], [4.01, 8.243, 10.591], [0.276, 7.023, 7.712], [9.453, 1.234, 11.6], [4.708, 7.801, 13.913], [0.244, 3.038, 9.358], [8.124, 0.929, 5.447], [6.283, 7.999, 13.939], [1.88, 4.369, 17.573], [1.048, 1.249, 23.615], [1.049, 6.504, 23.614], [6.301, 2.402, 24.037], [4.082, 1.517, 18.04], [0.986, 0.454, 20.029], [9.802, 7.654, 24.038], [9.799, 9.089, 22.51], [2.855, 2.936, 18.672], [1.026, 1.884, 18.356], [2.793, 7.652, 24.04], [8.048, 6.506, 23.618], [8.048, -0.0, 22.029], [4.548, -0.0, 22.027], [2.799, 3.838, 22.517], [6.299, 7.653, 24.046], [9.799, 5.212, 23.987], [10.265, 4.336, 13.996], [2.781, 1.457, 20.187], [6.371, 1.148, 19.477], [9.841, 8.303, 18.565], [6.042, 8.083, 18.763], [2.616, 8.128, 18.737], [3.05, 4.131, 20.257], [8.052, 2.726, 22.222], [4.548, 5.251, 22.032], [1.052, 5.243, 22.034], [7.134, 8.729, 15.165], [1.05, 2.717, 22.224], [4.548, 6.502, 23.618], [6.296, -0.038, 23.984], [2.797, 9.087, 22.508], [4.141, 6.966, 19.178], [1.048, 7.967, 22.215], [2.801, 5.21, 23.988], [6.3, 3.842, 22.512], [1.218, 9.306, 14.603], [8.16, 0.282, 19.865], [8.964, 6.442, 18.52], [6.298, 9.09, 22.514], [9.802, 3.84, 22.516], [7.91, 5.077, 19.853], [10.019, 3.486, 16.917], [9.786, 4.331, 19.987], [4.525, 0.279, 19.836], [9.762, 9.279, 20.327], [2.796, 2.399, 24.045], [9.755, 1.337, 20.363], [4.549, 2.725, 22.228], [6.498, 6.531, 19.947], [8.85, 1.18, 17.942], [4.725, 5.251, 20.0], [6.282, 4.0, 20.444], [9.797, -0.041, 23.982], [4.549, 7.974, 22.229], [1.048, -0.007, 22.03], [10.556, 5.932, 16.405], [2.466, 2.99, 15.033], [8.047, 5.252, 22.034], [7.865, 9.054, 18.458], [1.046, 7.541, 15.369], [9.799, 2.401, 24.042], [6.297, 5.211, 23.986], [1.045, 9.632, 18.42], [8.049, 1.256, 23.611], [10.681, 5.148, 18.378], [8.048, 7.974, 22.227], [2.797, -0.043, 23.98], [4.548, 1.252, 23.613], [1.042, 4.336, 15.446], [2.803, 9.356, 20.36], [6.092, 9.274, 20.391], [8.309, 6.87, 15.779], [10.379, 5.995, 12.213], [2.509, 0.031, 16.247], [9.308, -0.306, 14.642], [2.702, 0.955, 13.395], [9.781, 7.293, 14.131], [4.469, 9.391, 18.261], [7.892, 1.562, 15.091], [6.4, 1.809, 16.947], [0.973, 6.947, 18.977], [7.348, 4.296, 18.048], [3.643, 6.193, 12.525], [10.746, 1.096, 16.044], [6.993, 6.51, 14.098], [6.279, 6.556, 17.154], [4.75, 4.394, 18.071], [7.954, 3.615, 13.918], [8.498, 5.423, 12.219], [9.241, 2.768, 11.796], [1.897, 5.954, 14.374], [7.352, 4.85, 10.26]]}, "run_times": ["melt and quench of 2 cells with the learned potential PET-MAD, 64 runs (165 atoms): 2,107 to 7,137 s each on 4 vCPUs (AMD EPYC, Intel Xeon).", "r²SCAN relaxation, 128 runs (165 atoms): 450 to 18,720 s each on 16 vCPUs (AMD EPYC, Intel Xeon).", "HSE06 single point, 4 runs (165 atoms): 809 to 3,202 s each on 16 vCPUs (AMD EPYC, Intel Xeon)."]}